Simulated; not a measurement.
{"material": "amorphous SiO₂/largely crystalline HfO₂ with an oxide layer of 75% Ca and 25% W", "family": "dipole layers between amorphous silica and largely crystalline hafnia", "design": {"dopant": "W", "codopant": "Ca", "share": 75}, "added_cations_1e14_per_cm2": {"Ca": 5.44, "W": 1.81}, "method": "Learned potentials made this structure. NEP89 quenched the two films, and PET-MAD relaxed them, and then, with every mass set to 25 u, melted the middle of the stack at 5000 K, held it at 3200 K for 4.5 ps, cooled it to 1400 K in 9 ps and then to 100 K, and relaxed it. r²SCAN at 500 eV (PAW, Γ point, dipole correction) then relaxed it for up to 12 steps, towards 0.12 eV/Å. Atoms tagged 0 stayed where the potentials put them, and those tagged 2 moved as one body. The undoped stacks' and crystalline oxides' values were calculated beforehand in the DFT code, with the same PAW files. A threshold shift is the vacuum step of a blank, which is the same stack with a layer of HfO₂, less this stack's.", "check_against_measurements": "This method missed its check: for six elements, differences between mean shifts were 0.32 V off, where 0.25 was allowed and predicting no change gives 0.44. That supports a large change's direction, and not its size. The other quantities are unchecked. No measured shift was compared for Ca. No measured shift was compared for W.", "limits": "There is no silicon channel, gate metal or fixed charge, and the layer was put at the interface by hand. The potentials have no explicit long-range electrostatics. PET-MAD's energies favour large dipoles more than r²SCAN's do, so it probably exaggerates differences between layers. The slab's free faces can set its gap. The melt's height is fixed by an assumed volume for each oxide, which the added thickness mostly repeats.", "note": "This is one small glass. Its step scatters from glass to glass by 0.6 to 1.2 V, depending on the layer, so only the mean of many is a prediction. A state's shares are as the DFT code divides it among the atoms, and another division would give other shares.", "zero_of_the_shifts": "The blank only adds HfO₂ to HfO₂, which should shift nothing, yet its vacuum step lies 0.26 ± 0.05 V from that of the stack with no layer, for an unknown cause. So the zero of these shifts is unsure by about that much, and those from the blank were mostly more negative than the measured ones.", "threshold_shift_of_all_cells_V": {"mean": -0.67, "standard_error": 0.084, "cells": 128, "mean_from_the_stack_with_no_layer": -0.406}, "r2SCAN": {"vacuum_step_hafnia_less_silica_eV": -0.367, "slab_gap_eV": 3.439, "highest_filled_state_shares": {"O": 0.96, "Si": 0.0, "Hf": 0.04, "Ca": 0.0, "W": 0.0}, "lowest_empty_state_shares": {"O": 0.42, "Si": 0.01, "Hf": 0.04, "Ca": 0.01, "W": 0.52}, "threshold_shift_V": -0.735, "largest_force_left_eV_per_angstrom": 0.095, "dopants": {"Ca": {"effective_coordination_number": 4.98, "oxygen_bond_angstrom": 2.352, "share_of_its_oxygens_on_Si": 0.35, "share_of_its_oxygens_on_Hf": 0.57}, "W": {"effective_coordination_number": 3.91, "oxygen_bond_angstrom": 1.772, "share_of_its_oxygens_on_Si": 0.25, "share_of_its_oxygens_on_Hf": 0.25}}, "Si_O_Si_bridges": 44, "oxygens_on_one_Si": 8, "O_O_bonds": 0}, "structure_from_the_learned_potentials": {"cell_angstrom": [10.5, 10.5, 29.0], "elements": "O Si O Si O O Si Si O Si O Si O O O O Si O O O O Si Si O O O Si O O O O O Si O O O O Si O O O O Si O O Si Si Si O O O Si O O Si O O O O O O Si Si O O O O O Si Si Si Si O O O O O Hf O Hf O Hf O O O O Hf O O O Hf O O O Hf Hf O O O O O Hf O O O Hf O O O O O Hf Hf Hf Hf Hf Hf O O Hf O O O O Hf Hf O Hf O O Hf O Hf O O O O Hf Hf Hf O O O O O O O O O Ca O W Ca Ca O O Ca O O O W Ca Ca O", "tags": "11000111100000111010100001100110101010001001010000001100100111111111110012121112111122121221121111122122122212211212212221221212222211112212121111111111111111111111", "positions_angstrom": [[1.523, 9.925, 12.834], [6.491, 1.155, 10.43], [5.775, 4.204, 5.458], [0.482, 7.724, 6.101], [7.397, 4.171, 7.467], [3.05, 3.41, 9.772], [4.542, 8.247, 11.836], [0.602, 8.591, 13.197], [8.887, 3.442, 11.104], [7.151, 4.893, 6.021], [1.87, 5.605, 8.336], [2.647, 4.184, 8.347], [4.549, 8.046, 6.359], [10.038, 4.964, 7.332], [6.897, 2.445, 9.518], [6.96, 5.177, 10.169], [6.321, 6.619, 9.766], [0.224, 9.252, 5.556], [7.573, 7.693, 9.658], [6.677, 8.81, 7.472], [3.319, 0.789, 9.168], [1.114, 0.074, 6.009], [10.056, 5.0, 5.701], [2.691, 8.866, 8.262], [0.391, 0.531, 7.377], [9.9, 5.657, 14.883], [3.496, 1.924, 10.324], [0.072, 7.45, 7.676], [1.223, 1.496, 5.228], [10.42, 5.908, 9.944], [7.707, 1.166, 11.546], [8.544, 4.627, 5.197], [2.797, 9.787, 9.576], [0.797, 4.043, 5.221], [2.476, 1.579, 11.564], [3.434, 2.932, 5.512], [6.698, 10.242, 9.645], [5.918, 7.465, 6.99], [4.088, 4.281, 7.611], [10.306, 6.548, 5.219], [0.426, 7.563, 11.956], [8.363, 1.619, 7.562], [0.286, 5.98, 8.357], [10.369, 1.279, 12.0], [2.669, 10.062, 6.062], [7.863, 4.67, 11.404], [9.507, 0.617, 8.185], [7.537, 9.067, 8.817], [5.611, 6.534, 8.282], [2.092, 7.518, 6.049], [8.942, 9.605, 8.289], [4.738, 3.371, 6.415], [3.459, 7.549, 12.804], [9.675, 1.316, 9.639], [7.131, 2.637, 7.952], [1.788, 3.089, 7.474], [8.757, 5.926, 11.914], [5.706, 2.26, 7.185], [6.842, 6.506, 6.053], [6.85, 4.343, 12.666], [3.781, 9.137, 10.665], [9.139, 1.825, 11.073], [0.069, 4.463, 14.102], [6.976, 6.749, 14.586], [0.606, 5.048, 12.571], [1.397, 8.011, 14.522], [9.742, 9.089, 13.884], [1.328, 10.088, 10.273], [1.262, 0.501, 11.63], [10.326, 6.11, 11.56], [1.808, 2.898, 5.837], [3.081, 8.616, 6.697], [9.033, 0.116, 20.098], [2.012, 9.009, 23.799], [9.093, 7.872, 19.663], [5.512, 9.007, 23.795], [7.601, 5.474, 17.971], [0.278, 6.745, 19.627], [7.178, 0.052, 18.201], [3.763, 2.61, 23.361], [7.02, 3.023, 18.702], [2.018, 4.102, 18.673], [5.482, 9.218, 15.887], [3.705, 8.045, 17.829], [3.765, 4.079, 21.971], [7.264, 4.078, 21.98], [3.651, 1.424, 19.624], [2.021, 6.566, 23.744], [5.481, 7.99, 19.67], [0.262, 4.082, 21.983], [7.262, 2.605, 23.366], [1.959, 7.907, 19.721], [5.493, 0.725, 20.179], [9.012, 6.565, 23.751], [3.8, 6.781, 19.554], [0.322, 1.442, 19.602], [2.103, 10.1, 16.207], [7.254, 7.989, 17.93], [1.975, 5.435, 20.2], [2.016, 3.758, 23.791], [7.266, 1.353, 21.78], [5.501, 9.188, 17.83], [3.771, 6.608, 21.785], [0.255, 1.356, 21.785], [8.791, 2.967, 16.623], [5.515, 5.197, 22.268], [0.26, 9.328, 21.986], [7.265, 6.606, 21.789], [3.5, 5.399, 18.113], [3.761, 9.327, 21.979], [9.01, 3.757, 23.799], [8.949, 4.045, 18.533], [0.255, 9.305, 15.819], [3.764, 7.859, 23.372], [2.159, 9.324, 18.24], [0.262, 7.861, 23.379], [9.012, 5.198, 22.275], [2.036, 0.121, 19.992], [5.514, 1.314, 23.731], [7.262, 7.858, 23.375], [3.761, 1.353, 21.78], [6.561, 4.152, 15.6], [7.264, 9.325, 21.981], [5.514, 6.563, 23.745], [8.854, 9.379, 18.33], [0.261, 2.61, 23.369], [9.188, 2.603, 19.882], [5.513, 10.441, 22.262], [0.264, 6.608, 21.794], [9.01, 9.009, 23.803], [2.011, 10.445, 22.268], [5.51, 3.756, 23.792], [7.188, 6.723, 19.593], [0.207, 5.261, 18.241], [4.505, 5.284, 14.251], [8.968, 5.372, 20.164], [2.011, 1.318, 23.736], [9.011, 10.445, 22.269], [7.356, 1.406, 19.7], [2.015, 5.198, 22.269], [3.89, 0.027, 18.209], [9.008, 1.315, 23.742], [0.611, 2.722, 17.965], [5.531, 5.463, 20.03], [0.457, 8.075, 17.48], [3.55, 2.756, 18.047], [10.382, 0.952, 15.369], [9.394, 3.269, 13.84], [5.006, 1.62, 10.92], [1.843, 1.954, 16.215], [7.575, 1.116, 14.742], [8.982, 2.045, 15.146], [8.614, 6.725, 16.325], [3.671, 9.151, 14.553], [1.382, 3.816, 14.769], [5.445, 9.162, 12.812], [7.18, 9.278, 14.36], [0.17, 0.007, 18.08], [5.358, 7.088, 10.968], [1.993, 2.673, 20.112], [6.246, 5.17, 14.227], [5.462, 4.271, 17.83], [2.421, 5.981, 13.921], [8.818, 9.149, 16.291]]}, "structure_after_r2SCAN": {"cell_angstrom": [10.5, 10.5, 29.0], "elements": "O Si O Si O O Si Si O Si O Si O O O O Si O O O O Si Si O O O Si O O O O O Si O O O O Si O O O O Si O O Si Si Si O O O Si O O Si O O O O O O Si Si O O O O O Si Si Si Si O O O O O Hf O Hf O Hf O O O O Hf O O O Hf O O O Hf Hf O O O O O Hf O O O Hf O O O O O Hf Hf Hf Hf Hf Hf O O Hf O O O O Hf Hf O Hf O O Hf O Hf O O O O Hf Hf Hf O O O O O O O O O Ca O W Ca Ca O O Ca O O O W Ca Ca O", "tags": "11000111100000111010100001100110101010001001010000001100100111111111110012121112111122121221121111122122122212211212212221221212222211112212121111111111111111111111", "positions_angstrom": [[1.505, 9.894, 12.775], [6.496, 1.153, 10.432], [5.775, 4.204, 5.458], [0.482, 7.724, 6.101], [7.397, 4.171, 7.467], [3.05, 3.413, 9.771], [4.517, 8.231, 11.796], [0.568, 8.557, 13.097], [8.903, 3.448, 11.025], [7.151, 4.893, 6.021], [1.87, 5.605, 8.336], [2.647, 4.184, 8.347], [4.549, 8.046, 6.359], [10.038, 4.964, 7.332], [6.888, 2.442, 9.51], [6.961, 5.164, 10.106], [6.327, 6.615, 9.758], [0.224, 9.252, 5.556], [7.577, 7.691, 9.649], [6.677, 8.81, 7.472], [3.327, 0.801, 9.15], [1.114, 0.074, 6.009], [10.056, 5.0, 5.701], [2.691, 8.866, 8.262], [0.391, 0.531, 7.377], [9.782, 5.636, 14.782], [3.504, 1.925, 10.318], [0.072, 7.45, 7.676], [1.223, 1.496, 5.228], [10.372, 5.854, 9.909], [7.724, 1.173, 11.526], [8.544, 4.627, 5.197], [2.798, 9.803, 9.561], [0.797, 4.043, 5.221], [2.482, 1.571, 11.55], [3.434, 2.932, 5.512], [6.7, 10.243, 9.641], [5.918, 7.465, 6.99], [4.088, 4.281, 7.611], [10.306, 6.548, 5.219], [0.393, 7.558, 11.832], [8.363, 1.619, 7.562], [0.286, 5.98, 8.357], [10.382, 1.297, 11.978], [2.669, 10.062, 6.062], [7.854, 4.648, 11.345], [9.507, 0.617, 8.185], [7.537, 9.067, 8.817], [5.611, 6.534, 8.282], [2.092, 7.518, 6.049], [8.942, 9.605, 8.289], [4.738, 3.371, 6.415], [3.419, 7.52, 12.729], [9.691, 1.311, 9.628], [7.131, 2.637, 7.952], [1.788, 3.089, 7.474], [8.71, 5.927, 11.866], [5.706, 2.26, 7.185], [6.842, 6.506, 6.053], [6.832, 4.268, 12.562], [3.787, 9.135, 10.622], [9.151, 1.834, 11.054], [0.0, 4.452, 14.039], [6.853, 6.676, 14.497], [0.548, 5.035, 12.512], [1.322, 7.942, 14.414], [9.692, 9.066, 13.732], [1.326, 10.11, 10.233], [1.26, 0.499, 11.607], [10.279, 6.098, 11.516], [1.808, 2.898, 5.837], [3.081, 8.616, 6.697], [8.924, 0.151, 19.888], [1.9, 9.047, 23.586], [8.994, 7.89, 19.481], [5.4, 9.045, 23.582], [7.442, 5.524, 17.766], [0.176, 6.764, 19.406], [7.095, 0.129, 17.978], [3.651, 2.648, 23.149], [6.864, 3.095, 18.595], [1.908, 4.112, 18.446], [5.407, 9.254, 15.784], [3.609, 8.086, 17.659], [3.653, 4.117, 21.758], [7.152, 4.116, 21.767], [3.552, 1.466, 19.427], [1.909, 6.604, 23.531], [5.358, 8.03, 19.501], [0.15, 4.12, 21.77], [7.15, 2.643, 23.153], [1.846, 7.937, 19.546], [5.388, 0.682, 19.941], [8.9, 6.603, 23.538], [3.679, 6.798, 19.353], [0.234, 1.465, 19.376], [2.019, 10.064, 16.028], [7.148, 8.055, 17.786], [1.865, 5.463, 19.97], [1.904, 3.796, 23.578], [7.154, 1.391, 21.567], [5.4, 9.272, 17.725], [3.659, 6.646, 21.572], [0.143, 1.394, 21.572], [8.691, 2.886, 16.542], [5.403, 5.235, 22.055], [0.148, 9.366, 21.773], [7.153, 6.644, 21.576], [3.365, 5.445, 17.879], [3.649, 9.366, 21.766], [8.898, 3.795, 23.586], [8.769, 4.101, 18.364], [0.164, 9.288, 15.686], [3.652, 7.897, 23.159], [2.057, 9.345, 18.084], [0.15, 7.899, 23.166], [8.9, 5.236, 22.062], [1.937, 0.16, 19.793], [5.402, 1.352, 23.518], [7.15, 7.896, 23.163], [3.649, 1.391, 21.567], [6.486, 4.039, 15.469], [7.152, 9.363, 21.768], [5.402, 6.602, 23.532], [8.737, 9.412, 18.173], [0.149, 2.648, 23.156], [9.101, 2.62, 19.633], [5.401, 10.479, 22.049], [0.152, 6.646, 21.581], [8.898, 9.047, 23.59], [1.899, 10.483, 22.055], [5.398, 3.794, 23.579], [7.061, 6.764, 19.409], [0.062, 5.231, 18.042], [4.44, 5.153, 14.067], [8.828, 5.406, 19.957], [1.899, 1.356, 23.523], [8.899, 10.483, 22.056], [7.247, 1.443, 19.505], [1.903, 5.236, 22.056], [3.748, 0.087, 17.992], [8.896, 1.353, 23.53], [0.622, 2.644, 17.716], [5.398, 5.497, 19.813], [0.337, 8.031, 17.328], [3.484, 2.796, 17.857], [10.325, 0.939, 15.223], [9.351, 3.252, 13.748], [5.01, 1.619, 10.917], [1.879, 1.912, 16.031], [7.514, 1.095, 14.58], [8.91, 2.013, 15.038], [8.536, 6.768, 16.205], [3.605, 9.091, 14.52], [1.329, 3.834, 14.693], [5.406, 9.161, 12.752], [7.112, 9.284, 14.289], [0.083, -0.034, 17.886], [5.354, 7.072, 10.947], [1.889, 2.717, 19.911], [6.182, 5.081, 14.115], [5.33, 4.304, 17.651], [2.387, 5.932, 13.838], [8.718, 9.176, 16.12]]}, "run_times": ["melt and quench of 2 cells with the learned potential PET-MAD, 64 runs (164 atoms): 2,000 to 4,723 s each on 4 vCPUs (AMD EPYC, Intel Xeon).", "r²SCAN relaxation, 128 runs (164 atoms): 108 to 701 s each on 16 vCPUs (AMD EPYC, Intel Xeon).", "HSE06 single point, 4 runs (164 atoms): 412 to 460 s each on 16 vCPUs (AMD EPYC)."]}